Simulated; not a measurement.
{"formula": "Tl3Y3HfS8", "space_group": "R-3m", "property": "spin–orbit splittings at the band edges", "method": {"name": "r²SCAN with spin–orbit coupling", "program": "dft", "known_error": "In our tests on 11 semiconductors with no atom heavier than tellurium, r²SCAN's split-off energies were typically 5% under the measured ones (in Carrier and Wei, arXiv:cond-mat/0403409), while its gaps are usually too narrow, and its spin splittings have had only one test against measurement (Sakano et al., arXiv:1205.3005)."}, "notes": ["The bands, and so the gap, were made self-consistent with spin–orbit coupling, with no atom moved.", "The crystal has an inversion, which with time reversal keeps every level twofold, so no band's spins are split.", "Coordinates of k are in the reciprocal axes of the conventional cell.", "The remaining notes are on the crystal's structure and ground state.", "The gap in r²SCAN+rVV10 is typically 20 to 30% too narrow, by our tests."], "structure": {"cell": {"a": 7.827, "c": 22.537}, "sites": [["Tl", "9d", 0.5, 0, 0.5], ["Y", "9e", 0.5, 0, 0], ["Hf", "3a", 0, 0, 0], ["S", "6c", 0, 0, 0.2667], ["S", "18h", 0.1572, 0.8428, 0.0643]], "relaxed_in": "r²SCAN+rVV10", "starting_structure": "a calculated one from the Alexandria database"}, "values": {"r²SCAN_gap_without_the_coupling_eV": 1.41, "r²SCAN_gap_with_the_coupling_eV": 1.36, "valence_top_at": "zone-boundary point k = (0, 0, 1.5)", "conduction_bottom_at": "zone-boundary point k = (0, 0, 1.5)", "valence_spin_splitting_meV": 0, "valence_spin_splitting_coefficient_α_eV_Å": 0, "conduction_spin_splitting_meV": 0, "conduction_spin_splitting_coefficient_α_eV_Å": 0}, "ground_state": {"method": "r²SCAN+rVV10", "program": "dft", "energy_above_hull_meV_per_atom": 8, "magnetic_order": "none"}, "notes_on_the_results": {"notes": ["Without the coupling, neither edge is a threefold level that lies clear of the other bands, so no split-off energy is given."]}, "run_times": {"this_property": ["r²SCAN single point, 2 runs (15 atoms): 7 s (25 k-points) and 25 s (100 k-points) on 4 vCPUs (Intel Xeon).", "r²SCAN single point with band energies (15 atoms, 25 k-points, bands at 38 k-points): 5 s on 16 vCPUs (AMD EPYC).", "r²SCAN single point with band energies (15 atoms, 25 k-points, bands at 3 k-points): 8 s on 4 vCPUs (Intel Xeon).", "r²SCAN+SOC single point with band energies (15 atoms, 25 k-points, with a search for the band edges over many further k-points): 9 s on 16 vCPUs (AMD EPYC).", "Together these used 6.4 vCPU-minutes."]}}